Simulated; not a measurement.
{"formula": "Tl3Dy2AcTe6", "space_group": "C2/m", "property": "band gap", "method": {"name": "HSE06, without phonons or spin–orbit coupling, but for the values that name the coupling", "program": "our DFT code", "known_error": "In our tests on six semiconductors with 4f electrons in the core, HSE06's gap was narrower than the measured one, mostly an edge of absorption, by 0.35 eV on average and by up to 0.6."}, "notes": ["HSE06's band edges were sought on its k-mesh, at points where the ground state's bands lie at or near their edges, and where its own levels pointed to a narrower gap. So a place that symmetry doesn't fix is usually taken from those bands, and is only rough.", "Real 4f levels can lie within the gap, and absorb light below it.", "Coordinates of k are in the reciprocal axes of the conventional cell.", "The remaining notes are on the crystal's structure and ground state.", "Dy is calculated as trivalent, with its 4f electrons held in the core, so their moment and levels are left out. Its PAW file is pslibrary's, regenerated with an added f projector that was set by agreement with VASP.", "The ground state's values with spin–orbit coupling are our DFT code's without it, plus the changes that VASP finds in r²SCAN, since our DFT code can't add it with our PAW files that hold 4f electrons in the core."], "caution": "The crystal's structure or ground state is in some doubt; see the notes after the results.", "values": {"band_gap_eV": 1.2, "gap_type": "indirect", "valence_top_at": "zone-boundary point k = (0, 0, 0.5)", "conduction_bottom_at": "zone-boundary point k = (0.5, 0.5, −0.5)", "least_direct_gap_eV": 1.84, "least_direct_gap_at": "near k = (0, 0.09, 0.5)", "band_gap_with_spin_orbit_eV": 1.08, "least_direct_gap_with_spin_orbit_eV": 1.62}, "structure": {"cell": {"a": 7.856, "b": 13.578, "c": 8.473, "beta": 107.97}, "sites": [["Tl", "2a", 0, 0, 0], ["Tl", "4g", 0, 0.3398, 0], ["Dy", "4h", 0, 0.1675, 0.5], ["Ac", "2d", 0, 0.5, 0.5], ["Te", "4i", 0.2186, 0, 0.7163], ["Te", "8j", 0.251, 0.3234, 0.7225]], "relaxed_in": "r²SCAN+rVV10", "starting_structure": "a calculated one from the Alexandria database"}, "ground_state": {"method": "r²SCAN+rVV10", "program": "our DFT code", "energy_above_hull_meV_per_atom": 18, "band_gap_eV": 0.98, "band_gap_with_spin_orbit_eV": 0.87, "magnetic_order_without_4f_moments": "none"}, "notes_on_the_results": {"notes": ["The gap with spin–orbit coupling is HSE06's, less the 0.12 eV that the coupling takes from the gap in VASP's r²SCAN on this structure. That is only an estimate, and may be too wide, since VASP's band edges weren't searched for. The least direct gap with it is estimated in the same way. The coupling can't be added in our DFT code, since our PAW files with 4f electrons in the core are only scalar-relativistic.", "The remaining notes are on the crystal's structure and ground state.", "The ground state's band edges weren't searched for again with spin–orbit coupling, so its gap with that may be too wide."]}, "run_times": {"this_property": ["Our DFT code, HSE06 single point with band energies (12 atoms, 30 k-points, bands at 8 k-points): 12 min on 32 vCPUs (Intel Xeon)."]}}